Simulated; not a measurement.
{"formula": "In2Sb", "space_group": "P-3m1", "property": "relaxed structure and formation energy", "method": {"name": "r²SCAN+rVV10", "program": "dft"}, "notes": ["A learned potential took the relaxation's first steps, and DFT finished it. No distortion of lower symmetry was looked for, except any that an order of spins or orbitals brings, so the crystal may be unstable against one.", "The values with spin–orbit coupling rest on a further run, with no atom moved. All the others leave it out.", "The hull is built from a list of measured and predicted phases of these elements, in the same method. Most of those were relaxed by a learned potential and then loosely by DFT, which in a few left the potential's cell as it was.", "The states at the Fermi level are averaged over about 0.1 eV.", "The formation energy is relative to fcc In and rhombohedral Sb."], "structure": {"cell": {"a": 4.346, "c": 5.224}, "sites": [["In", "2d", "1/3", "2/3", 0.314], ["Sb", "1a", 0, 0, 0]], "relaxed_in": "r²SCAN+rVV10", "before_relaxation": {"source": "a calculated one from the Alexandria database", "space_group": "P-3m1", "cell": {"a": 4.422, "c": 5.3}, "sites": [["In", "2d", "1/3", "2/3", 0.3123], ["Sb", "1a", 0, 0, 0]]}}, "values": {"formation_energy_eV_per_atom": -0.069, "energy_above_hull_meV_per_atom": 65, "cohesive_energy_eV_per_atom": 2.77, "band_gap_eV": 0.0, "states_at_fermi_level_per_eV_per_atom": 0.38, "unenhanced_sommerfeld_coefficient_mJ_per_K2_per_mol_of_atoms": 0.9, "density_g_per_cm3": 6.83, "volume_Å3_per_atom": 28.48, "magnetic_order": "none", "formation_energy_with_spin_orbit_eV_per_atom": -0.072, "band_gap_with_spin_orbit_eV": 0.0, "states_at_fermi_level_with_spin_orbit_per_eV_per_atom": 0.39, "dimensions_of_bonding": 3, "is_polar": false, "nearest_neighbours_Å": {"In–Sb": 3.0}, "neighbours": {"In": "3 Sb at 3.00 Å and 3 In at 3.17 Å", "Sb": "6 In at 3.00 Å [octahedron]"}, "lowest_mixture_of_other_formulas": [{"formula": "InSb", "space_group": "F-43m", "share_of_atoms": 0.667, "formation_energy_eV_per_atom": -0.201, "structure_is_from": "the Materials Project"}, {"formula": "In", "share_of_atoms": 0.333}], "energy_above_that_mixture_meV_per_atom": 65}, "notes_on_the_results": {"notes": ["Another structure of this formula, one from the Materials Project in space group P6_3/mmc, lies 64 meV per atom above the crystal.", "No moments survive from a start with parallel spins."], "on_the_method": {"known_error": "On compounds with a large volume per atom in our tests, it missed measured formation enthalpies by 0.06 eV per atom and volumes by 1.7% on average. Its competing phases and elements may have used any of our builds. Put on one zero, their energies agreed within 0.13 meV per atom in nine of ten, but about one magnetic run in fifty ended in another state."}}, "run_times": {"relaxation_and_ground_state": ["The learned potential PET-MAD, first guess at the structure, which DFT may not use (3 atoms): 12 s on 4 vCPUs (AMD EPYC).", "r²SCAN+rVV10 single point, 3 runs (3 atoms): from 7 s (448 k-points, light settings) to 11 s (448 k-points, spin-polarised, light settings) on 4 vCPUs (Intel Xeon), summing to 27 s.", "r²SCAN+rVV10 relaxation (3 atoms, 525 k-points, 5 steps): 16 s on 4 vCPUs (Intel Xeon).", "r²SCAN+rVV10 relaxation (3 atoms, 2,925 k-points, 5 steps): 13 s on 16 vCPUs (Intel Xeon).", "r²SCAN+rVV10 single point with band energies (3 atoms, 486 k-points, bands at 250 k-points): 16 s on 4 vCPUs (Intel Xeon).", "r²SCAN+rVV10 single point with density of states (3 atoms, 1,859 k-points): 23 s on 4 vCPUs (Intel Xeon).", "r²SCAN+rVV10+SOC single point with density of states (3 atoms, 1,859 k-points): 12 s on 16 vCPUs (Intel Xeon).", "Together these used 13 vCPU-minutes."]}}